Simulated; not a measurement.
{"formula": "C24H46Cl2P2Pd", "space_group": "P-1", "property": "refractive index and optical absorption", "method": {"name": "r²SCAN+rVV10 by independent particles, moved to HSE06's gap, without excitons, local fields, phonons or spin–orbit coupling", "program": "dft", "known_error": "In our tests on three crystals of molecules or rare-gas atoms the refractive index was 6 to 9% too high, partly because their relaxed cells are denser than the measured ones."}, "notes": ["If this gap lies between the filled and the empty d levels of Pd, excitations within that shell can absorb light far below it.", "The onsets rest on HSE06's gap, which is too narrow in such crystals, and leave out excitons, which lower a real edge and so take back much of that error, or reverse it. In our two tests, that gap lay 0.3 and 0.4 eV above the measured edge of absorption.", "The remaining notes are on the crystal's structure and ground state.", "In a crystal of molecules, the gap in r²SCAN+rVV10 was typically 35 to 45% narrower than by G₀W₀ in our tests."], "caution": "Some of these results are doubtful; see the notes after them.", "values": {"refractive_index_at_long_wavelengths": 1.71, "electronic_permittivity": 2.93, "refractive_index_at_589_nm": 1.74, "refractive_index_at_589_nm_by_polarisation": {"at 42° from c": 1.69, "at 48° from b": 1.73, "at 51° from b": 1.79}, "birefringence_at_long_wavelengths": 0.083, "birefringence_at_589_nm": 0.105, "abbe_number": 36, "onset_of_direct_absorption_at_1_per_μm_eV": 4.36, "onset_above_band_gap_eV": 0.51, "onset_of_direct_absorption_at_10_per_μm_eV": 4.46, "direct_absorption_at_589_nm_per_μm": 0, "efficiency_of_an_ideal_solar_cell_0.5_μm_thick_by_direct_absorption_percent": 0.0}, "structure": {"cell": {"a": 7.691, "b": 7.72, "c": 10.982, "alpha": 97.36, "beta": 104.31, "gamma": 97.18}, "sites": [["Pd", "1a", 0, 0, 0], ["C", "2i", 0.0111, 0.3809, 0.2184], ["C", "2i", 0.0679, 0.1702, 0.3881], ["C", "2i", 0.0979, 0.4956, 0.7213], ["C", "2i", 0.1026, 0.9632, 0.6868], ["C", "2i", 0.148, 0.298, 0.312], ["C", "2i", 0.221, 0.5804, 0.6473], ["C", "2i", 0.2501, 0.8914, 0.7803], ["C", "2i", 0.3073, 0.7154, 0.011], ["C", "2i", 0.3071, 0.7798, 0.1488], ["C", "2i", 0.3444, 0.7528, 0.7197], ["C", "2i", 0.4383, 0.6982, 0.2445], ["C", "2i", 0.4388, 0.7673, 0.3809], ["P", "2i", 0.141, 0.8037, 0.8951], ["H", "2i", 0.0011, 0.3847, 0.6578], ["H", "2i", 0.0406, 0.2454, 0.4705], ["H", "2i", 0.0621, 0.0719, 0.742], ["H", "2i", 0.0868, 0.4555, 0.1644], ["H", "2i", 0.1736, 0.0947, 0.4277], ["H", "2i", 0.1392, 0.6024, 0.5559], ["H", "2i", 0.1794, 0.4361, 0.7964], ["H", "2i", 0.165, 0.0221, 0.619], ["H", "2i", 0.1693, 0.7487, 0.1599], ["H", "2i", 0.2262, 0.2286, 0.2564], ["H", "2i", 0.245, 0.4053, 0.3791], ["H", "2i", 0.2772, 0.5707, 0.9904], ["H", "2i", 0.3069, 0.4855, 0.6239], ["H", "2i", 0.3016, 0.7437, 0.3938], ["H", "2i", 0.3419, 0.9247, 0.1703], ["H", "2i", 0.3533, 1.0044, 0.8331], ["H", "2i", 0.4002, 0.5537, 0.2235], ["H", "2i", 0.4112, 0.8138, 0.6546], ["H", "2i", 0.4423, 0.754, 0.9977], ["H", "2i", 0.4542, 0.7226, 0.7947], ["H", "2i", 0.4244, 0.2731, 0.7678], ["H", "2i", 0.4864, 0.9102, 0.4045], ["H", "2i", 0.4735, 0.2952, 0.5494], ["Cl", "2i", 0.2202, 0.233, 0.9979]], "relaxed_in": "r²SCAN+rVV10", "starting_structure": "a measured one from the Crystallography Open Database"}, "ground_state": {"method": "r²SCAN+rVV10", "program": "dft", "energy_above_hull_meV_per_atom": 54, "magnetic_order": "none"}, "notes_on_the_results": {"notes": ["Every transition is moved up by 1.26 eV, which makes the least direct gap 4.13 eV, as in HSE06. The band gap in HSE06 is 3.85 eV, and without phonons nothing is absorbed between the two.", "The transition across r²SCAN+rVV10's least direct gap, at Γ, is forbidden or nearly so: its Kane energy 2|p|²/m is under 0.01 eV. The first transition at that point whose mean Kane energy is 1 eV or more lies 0.37 eV higher.", "Some polarisation reaches 1 per μm at 4.34 eV, but from 4.85 to 5.32 eV none does, and only at 6.40 eV do they all. The first polarisation lies at 45° from a and the last at 27° from c, 84° apart. In between, the strongest absorption falls back to 0.00 per μm, at 4.98 eV.", "Up to 11 eV, the mean ε₂, smoothed by 0.1 eV, has peaks of 2.2 at 4.6 eV, 0.63 at 5.7 eV, 1.6 at 6.5 eV and 1.2 at 8.2 eV.", "Spin–orbit coupling, which is left out, narrows the band gap by 0.05 eV, and may move the onsets by as much.", "A weaker band lies below the main absorption, and the onset at 1 per μm may be either's."]}, "run_times": {"this_property": ["HSE06 single point with band energies (75 atoms, 18 k-points, bands at 7 k-points): 21 s on 32 vCPUs (AMD EPYC).", "r²SCAN+rVV10 single point with independent-particle optics (75 atoms, 30 k-points, 260 bands, k·p interpolation between the k-points): 30 s on 16 vCPUs (AMD EPYC).", "r²SCAN+rVV10 single point with independent-particle optics (75 atoms, 30 k-points, 1 k-point for the optics, 105 empty bands): 41 s on 16 vCPUs (Intel Xeon).", "Together these used 30 vCPU-minutes."]}}